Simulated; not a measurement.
{"material": "Fm-3m ZrC(100) on Fm-3m Ni(100)", "family": "joints between two conductors", "design": {"substrate": "Ni", "film": "ZrC", "fit": 1}, "method": "One abrupt interface between two stoichiometric slabs in vacuum, at 0 K, with the film strained to the substrate. Indices are on the axes of each space group's standard setting. Each crystal was relaxed beforehand in r²SCAN+rVV10 in VASP. The learned potential PET-MAD ranked its faces and endings, and with D3 chose the arrangement, and but for magnetic metals and some other magnets set the film's thinning and inner displacements and each slab's far face, which DFT holds as they are. r²SCAN+rVV10 in our DFT code (PAW, 480 eV, dipole correction) relaxed up to 6 Å on each side of the interface, and the same atoms of each slab alone, for up to three pairs of endings. The values are those of the pair with the highest work of separation less the cost of its two cuts, which is the potential's less what the bare slabs gain in DFT.", "check_against_measurements": {"summary": "The works were compared with published values for 30 pairs. The 6 pairs of solid elements, whose values rest on estimated surface energies, were 0.27 J/m² off (root mean square), but the 24 of a metal on a carbide, nitride or boride, mostly measured as liquid drops and then raised by 28% (the median by which the solid metals' calculated surface energies exceed their liquids' measured surface tensions), were 1.3 J/m² too high on average, and their differences hardly beat predicting none (1.15 against 1.26 J/m²). The work functions of 41 faces, nearly all of elements, were 0.31 eV off, and 0.11 eV too low on average. Works between other compounds, and the distance, are unchecked. About a fifth of the library was added after this comparison: most of its magnets, ordered alloys and semimetals, every crystal of over 24 atoms, and those with Pr, Nd or a noble gas.", "properties": {"work of separation": {"bar": "missed, with an error in a change of 1.18 J/m², against a bar of 0.45 and 1.44 for predicting no change", "least_change_taken_as_resolved": "1.45 J/m²"}, "contact potential": {"bar": "missed, with an error in a change of 0.41 eV, against a bar of 0.30 and 0.82 for predicting no change", "least_change_taken_as_resolved": "0.45 eV"}}}, "warnings": ["Nothing tests how far the two crystals would react in time, or whether this interface could be grown. Other faces, endings or oxygen contents can give very different values."], "substrate": {"formula": "Ni", "space_group": "Fm-3m", "lattice_lengths_A": [3.469, 3.469, 3.469], "face": "(100)", "cells_in_the_ending": 1, "outer_planes_before_relaxing": "Ni, Ni at 1.7 Å", "bare_work_function_eV": 5.06}, "film": {"formula": "ZrC", "space_group": "Fm-3m", "lattice_lengths_A": [4.705, 4.705, 4.705], "face": "(100)", "cells_in_the_ending": 1, "outer_planes_before_relaxing": "ZrC, ZrC at 2.4 Å", "on_the_relaxed_bare_face": "each element's outermost atom lies at a depth of 0.0 Å for C and 0.1 Å for Zr", "note": "The lattice lengths are the unstrained crystal's, and the bare levels the strained film's.", "bare_work_function_eV": 4.25}, "fit": "1 cell of ZrC(100) on 2 of Ni(100), with [01-1] along [001], in 12.0 Å² and 24 atoms; the film is strained by +4.3% and +4.3% in the plane and −1.6% along its normal", "values": {"work_of_separation_J_per_m2": 3.42, "shortest_distance_across_A": 2.33, "contact_potential_eV": -0.81}, "standard_errors": {}, "definitions": {"work_of_separation_J_per_m2": "The energy to part the interface into two relaxed slabs, with the film still strained.", "shortest_distance_across_A": "The shortest distance between an atom of the substrate and one of the film.", "contact_potential_eV": "The film's work function less the substrate's, on the bare faces that join."}, "search": ["the learned potential PET-MAD, with D3's dispersion, relaxed 32 placings, and has a work of separation of 4.13 J/m² for this one", "ZrC ends, before relaxing and in one cell of its face, in ZrC, ZrC at 2.4 Å", "in the search, ferromagnetic Ni kept its bulk's structure throughout"], "other_endings": [], "bonding": "shortest distance across 2.33 Å (C–Ni, the film's atom first); contacts within 1.17 times their covalent radii and 0.7 Å of both atoms' shortest: C–Ni 33.2 per nm² at 2.33 Å, Zr–Ni 33.2 per nm² at 2.63 Å", "structure": {"cell_A": [[2.453, 2.453, 0.0], [-2.453, 2.453, 0.0], [0.0, 0.0, 34.56]], "symbols": "Ni Ni Ni Ni Ni Ni Ni Ni Ni Ni Ni Ni Ni Ni Zr C Zr C Zr C Zr C Zr C", "substrate_atoms": 14, "positions_from_the_learned_potential_A": [[0.0, 0.0, 6.57], [1.23, 1.23, 8.3], [0.0, 0.0, 10.04], [1.23, 1.23, 11.77], [0.0, 0.0, 13.51], [1.23, 1.23, 15.24], [0.0, 0.0, 16.97], [0.0, 2.45, 6.57], [-1.23, 1.23, 8.3], [0.0, 2.45, 10.04], [1.23, 3.68, 11.77], [0.0, 2.45, 13.51], [1.23, 3.68, 15.24], [0.0, 2.45, 16.97], [1.22, 3.68, 27.93], [-1.22, 3.68, 27.99], [1.22, 1.23, 25.69], [1.22, 3.68, 25.72], [1.23, 3.68, 23.4], [1.23, 1.23, 23.4], [1.22, 1.23, 21.15], [1.22, 3.68, 21.1], [-1.23, 1.23, 18.9], [-1.23, 3.68, 18.34]], "relaxed_positions_A": [[0.0, 0.0, 6.57], [1.23, 1.23, 8.3], [0.0, 0.0, 10.04], [1.23, 1.23, 11.77], [-0.0, 0.0, 13.49], [1.23, 1.23, 15.23], [-0.0, 0.0, 16.95], [0.0, 2.45, 6.57], [-1.23, 1.23, 8.3], [0.0, 2.45, 10.04], [1.23, 3.68, 11.77], [-0.0, 2.45, 13.49], [1.23, 3.68, 15.18], [-0.0, 2.45, 16.95], [1.22, 3.68, 27.98], [-1.23, 3.68, 28.05], [1.22, 1.23, 25.74], [1.22, 3.68, 25.78], [1.23, 3.68, 23.45], [1.23, 1.23, 23.45], [1.23, 1.23, 21.18], [1.23, 3.68, 21.14], [-1.23, 1.23, 18.93], [-1.23, 3.68, 18.5]], "largest_force_eV_per_A": 0.066}, "run_times": ["structure search with the learned potential PET-MAD and D3 (24 atoms): 69 s on 16 vCPUs (Intel Xeon).", "r²SCAN+rVV10 relaxation of a slab in our DFT code, 3 runs (10 to 24 atoms): 32 to 243 s each on 16 vCPUs (AMD EPYC, Intel Xeon).", "r²SCAN+rVV10 single point of a slab in our DFT code, 3 runs (10 to 24 atoms): 18 to 105 s each on 16 vCPUs (AMD EPYC, Intel Xeon)."]}